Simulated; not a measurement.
{"formula": "LaCu2", "space_group": "P6/mmm", "property": "core-level shift in X-ray photoemission", "of": {"line": "Cu 2p", "reference": "copper, in space group 225"}, "method": {"name": "r²SCAN without spin–orbit coupling, with a core electron lifted to the Fermi level on one atom in a supercell of 81 atoms, and the valence electrons relaxed (ΔSCF). Our own script subtracts the reference crystal's result", "program": "VASP 6.6.1", "known_error": "In our tests on 43 lines of metals it missed the measured shifts by 0.3 eV on average, and Pd's and Pt's in intermetallics were about 0.6 too high."}, "notes": ["A positive shift is a higher binding energy than the reference's. The initial-state part is from the level's depth in the ground state, and the screening part is positive where the hole is screened less well than in the reference. Satellites, vibrations and surfaces are left out.", "The level's depth is from the crystal's own cell, and the screening part from two runs of the supercell with the same settings, with the hole and without. There the hole's atom is a species of its own, and the others may have softer PAW files.", "The reference was calculated at its measured structure."], "values": {"binding_energy_from_the_fermi_level_eV": 933.03, "binding_energy_shift_eV": 0.33, "initial_state_part_eV": 0.4, "screening_part_eV": -0.07, "counted_from": "the Fermi level", "reference_counted_from": "the Fermi level"}, "structure": {"cell": {"a": 4.297, "c": 3.872}, "sites": [["La", "1a", 0, 0, 0], ["Cu", "2d", "1/3", "2/3", 0.5]], "relaxed_in": "r²SCAN", "starting_structure": "a measured one from the Crystallography Open Database"}, "ground_state": {"method": "r²SCAN", "program": "our DFT code", "energy_above_hull_meV_per_atom": 0, "magnetic_order": "none"}, "run_times": {"this_property": ["VASP, r²SCAN ground state with its core levels, 2 runs: 18 s (1 atom, 26×26×26 k-mesh) and 37 s (3 atoms, 4,352 k-points) on 16 vCPUs (AMD EPYC).", "VASP, r²SCAN ΔSCF core-level binding energy from a ground state and a core-hole run, 2 runs: 3.9 min (27 atoms, 4×4×4 k-mesh) and 1.8 h (81 atoms, 3×3×3 k-mesh) on 16 vCPUs (AMD EPYC).", "Together these used 29 vCPU-hours.", "Its runs, timed or not, include those on its reference."]}}